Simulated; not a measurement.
{"formula": "DyZn5Al3", "space_group": "I4/mmm", "property": "plasma frequency and Fermi velocity", "method": {"name": "r²SCAN", "program": "Our DFT code and BoltzTraP2 26.3.1", "known_error": "In our tests on 28 metals, its plasma frequencies missed the measured ones by 13% in the median and were mostly too high, most of all in the magnets Fe and FeSn, at 1.7 and 2.6 times the measured."}, "notes": ["BoltzTraP2 interpolated the bands from 1590 irreducible k-points. The sums over the Fermi surface are at 300 K, without spin–orbit coupling. The plasma frequency is Drude's, unscreened. All electrons are taken to have one mean free path λ, which isn't calculated. Correlations that make electrons heavier are left out.", "The remaining notes are on the crystal's structure and ground state.", "Dy is calculated as trivalent, with its 4f electrons held in the core, so their moment and levels are left out. Its PAW file is pslibrary's, regenerated with an added f projector that was set by agreement with VASP."], "values": {"plasma_frequency_eV": 3.39, "rms_fermi_velocity_1e5_m_per_s": 5.68, "resistivity_times_mean_free_path_1e-16_ohm_m2": 27.1, "lowest_plasma_frequency_eV": 3.14, "highest_plasma_frequency_eV": 3.84, "resistivity_times_mean_free_path_along_best_axis_1e-16_ohm_m2": 22.8, "resistivity_times_mean_free_path_along_worst_axis_1e-16_ohm_m2": 29.9}, "structure": {"cell": {"a": 8.483, "c": 16.402}, "sites": [["Dy", "4c", 0, 0.5, 0], ["Dy", "4e", 0, 0, 0.2198], ["Zn", "8h", 0.3474, 0.3474, 0], ["Zn", "16m", 0.1631, 0.1631, 0.0791], ["Zn", "16n", 0, 0.3491, 0.1733], ["Al", "8f", 0.25, 0.25, 0.25], ["Al", "16n", 0, 0.2327, 0.3618]], "relaxed_in": "r²SCAN", "starting_structure": "a calculated one from the Open Quantum Materials Database"}, "ground_state": {"method": "r²SCAN", "program": "our DFT code", "energy_above_hull_meV_per_atom": 14, "magnetic_order_without_4f_moments": "none"}, "notes_on_the_results": {"notes": ["The plasma frequency is 3.14 eV in the ab plane and 3.84 along c, with a root mean square of 3.39. On their own k-mesh, these sums have 0.22 states per eV and atom at the Fermi level.", "The resistivity times λ is 29.9 × 10⁻¹⁶ Ω m² in the ab plane and 22.8 along c, with a harmonic mean of 27.1."]}, "run_times": {"this_property": ["Our DFT code, r²SCAN single point with band energies, 12 runs (36 atoms, 75 k-points): from 14 s (bands at 20 k-points) to 2.7 min (bands at 795 k-points) on 16 vCPUs (AMD EPYC), summing to 18 min.", "BoltzTraP2, band interpolation and Boltzmann transport, 6 runs (36 atoms): from 2 s (7 bands, 20 irreducible k-points) to 24 s (9 bands, 1,590 irreducible k-points) on 4 vCPUs (AMD EPYC), summing to 49 s.", "Together these used 4.8 vCPU-hours."]}}